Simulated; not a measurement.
{"formula": "Cu12Sb4S13", "space_group": "I-43m", "property": "relaxed structure and ground state", "method": {"name": "OFR2", "program": "VASP 6.6.1", "in_general": "The crystal is relaxed with density functional theory in VASP, a plane-wave PAW code, using OFR2, a meta-GGA functional that takes the density's Laplacian in place of the orbitals' kinetic energy, with spin. DFT starts from a learned potential's guess (PET-MAD or PET-OMat) where that lies near the starting structure, and from the starting structure too where the guess goes far. A few collinear magnetic orders are tried wherever a moment survives, and the relaxation keeps the starting symmetry unless such an order lowers it. All this is at 0 K, for perfectly ordered crystals, without zero-point energy, spin–orbit coupling, a Hubbard U or long-range dispersion forces. VASP gives the energies, forces and stresses, and our own optimiser moves the atoms and the cell, with the stress corrected for the finite cutoff. In our tests 14 of 17 magnets with up to four atoms gave a result, for 4 to 38 core-hours each, and most larger ones hadn't after three hours on 16 CPUs. Its stress missed its energy's slope by enough to move the volumes of elemental H, Mn and Fe by 4 to 5%, and its forces on Zr were noisy by up to 0.08 eV/Å. Two elements that it doesn't take here converged in it to energies that seem too low by over 0.1 eV per atom, and a compound could do the same.", "caveats": ["In our tests this functional took one or more elements, which it isn't run on, to energies that seem too low by over 0.1 eV per atom. A compound could do the same."]}, "values": {"volume_Å3_per_atom": 18.45, "density_g_per_cm3": 5.17, "formation_energy_eV_per_atom": -0.259, "band_gap_eV": 0.0, "magnetic_order": "none"}, "structure": {"cell": {"a": 10.228}, "sites": [["Cu", "12d", 0.25, 0.5, 0], ["Cu", "12e", 0.2217, 0, 0], ["Sb", "8c", 0.2261, 0.2261, 0.2261], ["S", "2a", 0, 0, 0], ["S", "24g", 0.1163, 0.1163, 0.6347]], "relaxed_in": "OFR2", "starting_structure": "a measured one from the Crystallography Open Database", "before_relaxation": {"space_group": "I-43m", "cell": {"a": 10.329}, "sites": [["Cu", "12d", 0.25, 0.5, 0], ["Cu", "12e", 0.2178, 0, 0], ["Sb", "8c", 0.2313, 0.2313, 0.2313], ["S", "2a", 0, 0, 0], ["S", "24g", 0.116, 0.116, 0.6369]]}}, "measured": ["Measured at 295 K: a = 10.329 Å (Pfitzner et al., Acta Crystallographica B, 1997; COD 2101864). The relaxed volume is 2.9% smaller. In the measured cell, the relaxed fractional coordinates put every atom within 0.10 Å of its measured place."], "notes_on_the_results": {"notes": ["Relaxed Cu₁₂Sb₄S₁₃: space group I-43m, 29 atoms in the primitive cell, 18.45 Å³ per atom, 5.17 g/cm³", "Neighbours: Cu1 has 4 S at 2.28 Å [CuS₄ tetrahedron]. Cu2 has 3 S (2 at 2.23 and 1 at 2.27 Å) [distorted CuS₃ trigonal plane]. Sb has 3 S at 2.46 Å [SbS₃ trigonal pyramid]. S1 has 6 Cu at 2.27 Å. S2 has 3 Cu (1 at 2.23 and 2 at 2.28 Å) and 1 Sb at 2.46 Å. The shortest Cu–Cu distance is 3.21 Å and Cu–Sb 3.27 Å.", "Formation energy: −0.259 eV per atom, from fcc Cu (space group Fm-3m), rhombohedral Sb (space group R-3m) and orthorhombic S₈ (space group Fddd).", "Magnetism: no moments. No lower state came from starting with parallel spins.", "Band gap (OFR2): none, so it is a metal. Its Fermi level lies less than 0.1 eV below a gap of about 1.1 eV, with 2 holes between them for every 29 atoms. The density of states at the Fermi level, averaged over about 0.1 eV, is 0.87 per eV per atom."]}, "run_times": {"this_calculation": ["VASP, OFR2 single point, 2 runs (29 atoms, light settings): 6.6 min (2×2×2 k-mesh, spin-polarised) and 7.7 min (4×4×4 k-mesh) on 4 vCPUs (Intel Xeon).", "VASP, OFR2 single point, 2 runs (29 atoms): 4.4 min (5×5×5 k-mesh) and 7.1 min (4×4×4 k-mesh, spin-polarised, light settings) on 16 vCPUs.", "The learned potential PET-OMat, finite-difference Hessian to precondition DFT's relaxation (29 atoms): 7 s on 4 vCPUs (Intel Xeon).", "VASP, OFR2 relaxation (29 atoms, 32 k-points, 3 steps): 11 min on 16 vCPUs (AMD EPYC).", "VASP, OFR2 single point with band energies (29 atoms, 5×5×5 k-mesh, bands at 19 k-points): 13 min on 16 vCPUs (AMD EPYC).", "Together these used 11 vCPU-hours."]}}